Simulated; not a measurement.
{"formula": "Sr6AgZn5", "space_group": "Cmmm", "property": "relaxed structure and formation energy", "method": {"name": "r²SCAN", "program": "dft", "known_error": "On alloys and other crystals with few anions or none in our tests, it missed measured formation enthalpies by 0.05 eV per atom and volumes by 1.5% on average. Its competing phases and elements may have used any of our builds. Put on one zero, their energies agreed within 0.13 meV per atom in nine of ten, but about one magnetic run in fifty ended in another state."}, "notes": ["A learned potential took the relaxation's first steps, and DFT finished it. No distortion of lower symmetry was looked for, except any that an order of spins or orbitals brings, so the crystal may be unstable against one.", "The hull is built from a list of measured and predicted phases of these elements, in the same method. Most of those were relaxed by a learned potential and then loosely by DFT, which in a few left the potential's cell as it was.", "In our tests the cohesive energies of 22 transition metals missed by 0.4 eV per atom on average, and a compound carries its elements' errors in proportion.", "The states at the Fermi level are averaged over about 0.1 eV.", "A label such as Sr1 counts that element's sites, in the structure's order.", "The formation energy is relative to fcc Sr (ferromagnetic in r²SCAN, unlike the real metal; the moments lower that metal by about 8 meV per Sr atom), fcc Ag and hcp Zn.", "Our list of phases has no other structure of this formula, so none was compared."], "values": {"formation_energy_eV_per_atom": -0.17, "energy_above_hull_meV_per_atom": 45, "cohesive_energy_eV_per_atom": 1.92, "band_gap_eV": 0.0, "states_at_fermi_level_per_eV_per_atom": 0.66, "unenhanced_sommerfeld_coefficient_mJ_per_K2_per_mol_of_atoms": 1.56, "density_g_per_cm3": 4.53, "volume_Å3_per_atom": 29.33, "magnetic_order": "none", "dimensions_of_bonding": 3, "is_polar": false, "nearest_neighbours_Å": {"Sr–Zn": 3.31, "Sr–Ag": 3.36}, "neighbours": {"Sr1": "6 Zn (2 at 3.35, 2 at 3.36 and 2 at 3.42 Å), 2 Ag at 3.36 Å and 6 Sr (2 at 3.88 and 4 at 3.89 Å)", "Sr2": "7 Zn at 3.31 to 3.38 Å, 1 Ag at 3.37 Å and 6 Sr (1 at 3.87 and 5 at 3.89 Å)", "Ag": "8 Sr (4 at 3.36 and 4 at 3.37 Å) [cube]", "Zn1": "8 Sr at 3.36 Å [cube]", "Zn2": "8 Sr (2 at 3.31, 4 at 3.37 and 2 at 3.42 Å)", "Zn3": "8 Sr (2 at 3.35, 4 at 3.36 and 2 at 3.38 Å)"}, "shortest_distances_of_other_pairs_Å": {"Zn–Zn": 3.79, "Ag–Zn": 3.88}, "lowest_mixture_of_other_formulas": [{"formula": "SrZn", "space_group": "Pnma", "share_of_atoms": 0.778, "formation_energy_eV_per_atom": -0.201, "structure_is_from": "the Materials Project"}, {"formula": "Sr4Ag3Zn", "space_group": "Pmm2", "share_of_atoms": 0.222, "formation_energy_eV_per_atom": -0.267, "structure_is_from": "OQMD"}], "energy_above_that_mixture_meV_per_atom": 45}, "structure": {"cell": {"a": 5.497, "b": 16.502, "c": 7.762}, "sites": [["Sr", "4k", 0, 0, 0.2501], ["Sr", "8n", 0, 0.3334, 0.2507], ["Ag", "2b", 0.5, 0, 0], ["Zn", "2c", 0.5, 0, 0.5], ["Zn", "4i", 0, 0.1708, 0], ["Zn", "4j", 0, 0.1657, 0.5]], "relaxed_in": "r²SCAN", "before_relaxation": {"source": "a calculated one from the Alexandria database", "space_group": "Cmmm", "cell": {"a": 5.556, "b": 16.7, "c": 7.731}, "sites": [["Sr", "4k", 0, 0, 0.2501], ["Sr", "8n", 0, 0.3334, 0.2508], ["Ag", "2b", 0.5, 0, 0], ["Zn", "2c", 0.5, 0, 0.5], ["Zn", "4i", 0, 0.1692, 0], ["Zn", "4j", 0, 0.1654, 0.5]]}}, "notes_on_the_results": {"notes": ["The relaxed crystal is itself among the listed phases, one from Alexandria.", "No lower state came from starting with parallel or opposed spins."]}, "run_times": {"relaxation_and_ground_state": ["The learned potential PET-MAD, first guess at the structure, which DFT may not use (12 atoms): 10 s on 4 vCPUs (AMD EPYC).", "r²SCAN single point, 2 runs (12 atoms): 11 s (120 k-points, light settings) and 29 s (24 k-points, spin-polarised) on 4 vCPUs (AMD EPYC).", "r²SCAN single point, 9 runs (12 atoms): from 11 s to 17 s (both of those: 120 k-points, spin-polarised, light settings) on 16 vCPUs (AMD EPYC), summing to 1.9 min.", "r²SCAN relaxation (12 atoms, 144 k-points, 4 steps): 13 s on 16 vCPUs (AMD EPYC).", "r²SCAN single point with band energies (12 atoms, 144 k-points, bands at 116 k-points): 16 s on 16 vCPUs (AMD EPYC).", "Together these used 42 vCPU-minutes."]}}